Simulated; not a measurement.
{"film": "amorphous In–Ga oxide (In:Ga = 1:1)", "defect": "two H in an oxygen vacancy", "method": "Plane-wave PAW DFT in VASP 6.6.1, with the potentials In_d, Ga_d_GW, Zn, O and H, at 450 eV, in a periodic amorphous cell of about 72 metal atoms, made self-consistent at the one k-point (¼, ¼, ¼). Each run begins with a rough one in PBEsol, which in a charged cell gives a BRMIX warning, as it starts from neutral atoms. Every run is a single point at a structure that r²SCAN relaxed in our DFT code, in a cell that a learned potential had quenched. A defect's structure is a minimum from a search about one site. It needn't be the lowest there, nor its charge the stable one. The cell has one defect for about 100 O, and a uniform background cancels any charge. Its O are matched to the perfect film's by the least movement, which also names any vacant site, and a distance from the defect is from the nearest of that site and its H. r²SCAN and LAK are meta-GGAs, and HSE06 is a screened hybrid. A quadrupole coupling, as NMR sees it, is C_Q = eQV_zz/h, where V_zz is the largest principal value in size of the electric field gradient at the nucleus, with the atoms at rest and no spin. η is that tensor's asymmetry, from 0 to 1, and near 1 the sign of C_Q means little. Q is 2.85783 for ²H, −25.58 for ¹⁷O, 772 for ¹¹⁵In, 107 for ⁷¹Ga and 122 for ⁶⁷Zn, in mb (Pyykkö, Mol. Phys. 116, 1328, 2018), the last good to 8%. The cores are frozen, so their polarisation is left out. The atoms described are any H, any hydroxyl's O, the nearest metal to any H on metal and, where electrons are trapped, the nearby metal or pair of metals whose spheres gain most s electrons in r²SCAN. Beside an H, those must also match the metals that hold the electrons in our DFT code. If that leaves no O or no metal, the most changed one is added, which is that within 4 Å whose 1s level the defect moves most, up or down. In, Ga and Zn count as bonded to O within 2.65, 2.35 and 2.5 Å, and to H within 2.45, 2.2 and 2.25, and H to O within 1.3.", "film's_making": "The film is modelled by 8 cubic, periodic and stoichiometric cells of 180 atoms, with no surface and no hydrogen of their own. A learned potential cooled each from a melt, at 10 K/ps from 1,900 to 700 K, at no pressure. r²SCAN relaxed the cells to zero pressure, though a cube keeps a shear stress of about 1 GPa, and aged them: it put a vacancy (neutral, and +2) or a proton at each O, or a hydride beside each metal atom, relaxed, undid that and relaxed again, and kept any form that was over 0.04 eV lower with no O–O or metal–metal bond. A wider search can still find lower ones. A sputtered or ALD film isn't made so, and its structure may differ.", "known_errors": "Against PySCF's r²SCAN with all electrons in 11 small molecules, the gradients at In, Ga and Zn were on average 10 to 12% too small with the usual potentials, and 2 to 4% with semicore ones, which free the next s and p shells. With either they were about 4% too small at O, and 3% too large at H. In four cells of amorphous InGaZnO₄, semicore potentials raised In's by 10%, Ga's by 9% and Zn's by 4%. No value here is corrected for that. In five defects' cells with the usual potentials, a cutoff of 600 eV or four k-points moved an element's in r²SCAN by under 1% on average. No larger cell was tried, and no second code has repeated a film.", "lab_check": "Against seven measured couplings of Zn, Ga and O in crystalline oxides and hydroxides, r²SCAN's median miss was 20%, which misses our bar of 15%, LAK's 20% and HSE06's 18%. r²SCAN's were 20 to 26% too small at three Ga, 43% at the one Zn, and up to 17% too large at three O. With semicore potentials, which we tried afterwards, its median miss was 18%. We found none at In or H, or in a film.", "series": "Quadrupole couplings: pairs of H in oxygen vacancies in amorphous In–Ga oxide (In:Ga = 1:1)", "cell": {"name": "cell 4, site 131", "atoms_with_no_defect": "In36 Ga36 O108", "side_Å": 13.31, "film's_density_g/cm³": 6.02}, "charge": "+2", "hydrogen_is": "one H on metal and a hydroxyl", "metals_about_the_vacant_site_in_the_perfect_film": "In2Ga", "atoms_within_4_Å_of_the_defect_or_described_below,_by_their_numbers_in_this_cell,_xyz_in_Å": "the vacant site: 0.21 -0.07 0.23; H 179: 0.00 0.00 0.00; H 180: -2.30 0.01 -1.24; O 150: -2.88 -0.31 -0.52; Ga 51: 0.29 1.04 -1.26; O 148: -1.02 0.57 -2.53; In 29: 1.11 0.69 2.15; In 7: -1.52 -1.45 0.83; O 100: -0.66 -0.38 2.53; O 160: -3.70 -0.08 -3.40; O 103: 2.63 0.98 0.81; In 9: -4.67 -1.19 -1.91; In 27: -2.56 1.79 -3.36; O 127: 0.00 2.76 -0.79; O 109: 1.77 0.59 -2.22; In 16: -4.27 1.09 0.61; O 131: 2.95 -1.76 -0.47; O 114: 0.28 -1.91 -2.72; O 147: -2.43 -2.76 -3.10; O 134: -2.70 3.28 -1.82; O 139: -2.65 2.45 1.04; O 121: -0.04 2.36 2.54; Ga 62: -0.18 -0.48 -3.81; O 140: -1.28 -3.12 -0.41; Ga 46: -1.64 3.31 -0.27; O 143: -5.12 2.12 -1.04; Ga 48: 3.81 -0.23 0.03; O 86: -5.78 -0.34 -0.33; Ga 47: -0.91 -3.22 -2.18; O 115: -0.56 -3.14 2.07; In 14: 2.33 -1.49 -2.47; O 145: -4.44 -3.05 -0.95; In 31: -1.88 1.46 2.99; O 75: -3.52 0.28 2.42; O 130: -3.07 -2.39 1.83; In 11: -3.14 -1.70 -4.75", "nuclei": [{"nucleus": "²H of atom 179", "is": "an H on metal", "neighbours_(and_how_many_O_each_metal_has)": "Ga at 1.66 Å (3 O), In at 2.26 Å (5 O); nearest O at 2.65 and 2.79 Å", "C_Q_MHz": {"r²SCAN": 0.06, "LAK": 0.062, "HSE06": 0.062}, "η": {"r²SCAN": 0.23, "LAK": 0.23, "HSE06": 0.24}}, {"nucleus": "²H of atom 180", "is": "a hydroxyl's H", "neighbours_(and_how_many_O_each_metal_has)": "nearest O at 0.980 and 1.90 Å; its O has In at 2.23 Å (5 O), In at 2.27 Å (6 O), In at 2.43 Å (6 O)", "C_Q_MHz": {"r²SCAN": 0.25, "LAK": 0.25, "HSE06": 0.252}, "η": {"r²SCAN": 0.06, "LAK": 0.06, "HSE06": 0.06}}, {"nucleus": "¹⁷O of atom 150", "is": "a hydroxyl's O", "neighbours_(and_how_many_O_each_metal_has)": "In at 2.23 Å (5 O), In at 2.27 Å (6 O), In at 2.43 Å (6 O); H at 0.980 Å", "from_the_defect_Å": 0.98, "in_the_perfect_film": "In at 2.06 Å (5 O), In at 2.08 Å (6 O), In at 2.14 Å (6 O)", "moved_from_there_Å": 0.34, "in_the_perfect_film_in_r²SCAN": {"C_Q_MHz": 4.04, "η": 0.07}, "C_Q_MHz": {"r²SCAN": -5.15, "LAK": -5.42, "HSE06": -5.17}, "η": {"r²SCAN": 0.78, "LAK": 0.68, "HSE06": 0.82}}, {"nucleus": "⁷¹Ga of atom 51", "is": "the nearest metal to an H on metal", "neighbours": "O at 1.81, 1.82 and 1.88 Å; H at 1.66 Å; nearest metal Ga at 3.01 Å", "from_the_defect_Å": 1.66, "in_the_perfect_film": "O at 1.83, 1.85, 1.85 and 1.85 Å; nearest metal Ga at 3.03 Å", "moved_from_there_Å": 0.03, "in_the_perfect_film_in_r²SCAN": {"C_Q_MHz": 12.8, "η": 0.17}, "C_Q_MHz": {"r²SCAN": -15.5, "LAK": -15.6, "HSE06": -16.5}, "η": {"r²SCAN": 0.5, "LAK": 0.5, "HSE06": 0.47}}], "other_atoms_within_4_Å": {"columns": "the atom (and its neighbours), its distance from the defect in Å, C_Q in MHz in the perfect film in r²SCAN, the same here in r²SCAN, LAK and HSE06, and η here in r²SCAN", "rows": ["O 148 (InGa2) 1.90 5.72 4.79 4.47 4.99 0.35", "In 29 (4 O, was 5 O) 2.25 254 -239 -236 -253 0.37", "In 7 (5 O and 1 H, was 6 O) 2.26 -179 -105 -106 -112 0.86", "O 100 (In4) 2.49 -1.72 -1.81 -1.67 -1.89 0.68", "O 160 (In3Ga) 2.59 2.12 -2.05 -1.91 -2.18 0.73", "O 103 (InGa2) 2.70 5.71 5.89 5.52 6.10 0.41", "In 9 (6 O, was 5 O) 2.75 203 318 315 336 0.62", "In 27 (5 O) 2.78 182 204 200 213 0.59", "O 127 (Ga3) 2.87 6.26 5.84 5.47 6.04 0.68", "O 109 (In2Ga) 2.90 5.23 4.87 4.61 5.07 0.39", "In 16 (6 O) 2.92 -162 -195 -195 -207 0.32", "O 131 (In2Ga) 3.29 4.24 3.85 3.51 4.07 0.54", "O 114 (InGa2) 3.34 5.44 5.28 4.86 5.52 0.29", "O 147 (InGa2, was In2Ga2) 3.35 3.08 4.52 4.17 4.74 0.81", "O 134 (InGa2) 3.35 4.19 4.53 4.18 4.76 0.40", "O 139 (In3Ga, was In2Ga) 3.36 2.75 -1.85 -1.72 -1.94 0.48", "O 121 (In3) 3.37 5.52 5.48 5.04 5.78 0.38", "Ga 62 (4 O) 3.37 24.7 26.6 26.5 27.3 0.19", "O 140 (In2Ga) 3.39 4.74 5.39 5.06 5.64 0.52", "Ga 46 (4 O) 3.50 -19.0 -19.0 -19.0 -20.0 0.36", "O 143 (In2Ga) 3.54 5.51 5.40 5.00 5.65 0.13", "Ga 48 (4 O) 3.60 5.3 7.1 7.1 7.3 0.38", "O 86 (In3Ga) 3.62 -2.23 2.27 2.11 2.39 0.55", "Ga 47 (4 O) 3.64 -14.0 -9.8 -9.8 -10.2 0.47", "O 115 (In4) 3.66 -3.30 -3.26 -3.04 -3.43 0.58", "In 14 (6 O) 3.71 -141 -142 -140 -150 0.79", "O 145 (InGa2) 3.75 4.89 5.08 4.76 5.25 0.39", "In 31 (6 O) 3.79 211 -259 -257 -273 0.78", "O 75 (In2Ga, was In2Ga2) 3.87 -3.35 5.15 4.86 5.33 0.42", "O 130 (In2Ga) 3.97 4.50 4.69 4.29 5.01 0.79", "In 11 (6 O) 3.99 -175 175 172 182 0.94"]}, "run_times": ["r²SCAN ground state, with core levels and field gradients, in VASP, 2 runs (180 to 181 atoms): 800 to 871 s each on 16 vCPUs (AMD EPYC).", "LAK ground state, with core levels and field gradients, in VASP (181 atoms): 1,971 s on 16 vCPUs (AMD EPYC).", "HSE06 ground state, with core levels and field gradients, in VASP (181 atoms): 3,692 s on 16 vCPUs (AMD EPYC)."]}